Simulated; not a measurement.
{"step": "Al(C2H5)F2* → AlF2* + C2H5*", "face": "RuAl(100)", "about": "Part of a network of reactions for the thermal atomic layer deposition of RuAl on itself. The slab was cut from the crystal at rev-vdW-DF2's lattice (a = 2.993 Å), and is 8.8 Å thick, with its lowest 57% of atoms held and Al outermost. In rev-vdW-DF2 it had the lowest surface energy of 8 endings of 5 low-index faces that aren't polar, each in its smallest cell, at chemical potentials midway between those of the film's equilibria with its two neighbouring solids. In rev-vdW-DF2's tests of this slab with Cl, CO and an adatom, a finer k-mesh than the energies' moved an energy of adsorption by up to 0.02 eV (0.9%), a wider cell (where the site was the same) by 0.02 eV (0.9%), and more held layers by 0.02 eV (1.2%), where the percentages are of those energies' mean size.", "method": "Plane-wave PAW DFT in our DFT code. rev-vdW-DF2 made the structures and vibrations, from starts that learned potentials proposed, and r²SCAN+rVV10, optB88-vdW and RPBE are single points on those structures. optB88-vdW is close kin to rev-vdW-DF2, so their agreement shows little, and RPBE has no dispersion, so it binds large fragments too weakly. A star marks what is adsorbed. Each fragment is alone in its cell on a clean face, where a film that grows is crowded and rough. Energies are electronic, with no zero-point energy unless they say so. The slab is Al48Ru36, with its lowest 48 atoms held, in a cell of 1.07 nm² by 27.5 Å, with a dipole correction. Its k-mesh is 2×2 shifted for structures and 3×3 for energies, which are extrapolated from a Gaussian smearing of 0.2 eV. Each energy had a search for lower electronic states. rev-vdW-DF2's also tested for a magnet, and the other methods have spin only where it found one. Wavenumbers are with the slab held still, so by the reduced mass the stretch of a bond to one of its atoms is too low, by up to about half where that atom is much the lighter. Reactants and products are each at their lowest found, and apart, from runs that aren't among those timed here. Free molecules and solids were relaxed in rev-vdW-DF2 too, in cells and meshes of their own, and each method has one cutoff for them and the slab. Atoms count as bonded within 1.22 times the sum of their covalent radii plus 0.1 Å, and hollows of different stacking aren't told apart.", "search": "The learned potential PET-MAD began 18 scans and 40 guesses with the bonds half made, and refined the lowest, which it also tried at 24 other places. Another learned potential climbed from 32 copies of the lowest tops. DFT tried 4 of the lowest paths, and a lower one may exist. Moves between sites and conformers are taken to be faster than the step. One calculator jumped between all these structures, which is the likely cause of any warning on its trajectory's energy.", "known_errors": ["Against 15 barriers of small molecules on Ru, Rh, Ir and NiAl, derived from measurements (three are those of functionals that match molecular beams, one of them RPBE), the mean absolute error was 0.41 eV (46% of the mean size) in rev-vdW-DF2, 0.50 (55%) in r²SCAN+rVV10, 0.35 (39%) in optB88-vdW and 0.16 (18%) in RPBE. On average rev-vdW-DF2 put the 7 from the gas 0.56 eV (77%) too low, the 5 splittings on the surface 0.29 eV (31%) too low and the 3 recombinations 0.28 eV (22%) too high. In rev-vdW-DF2, 29 differences between them of over 0.2 eV (0.87 on average) were 58% off, and 86% had the right sign. So rev-vdW-DF2 missed our pass mark (0.2 eV and 25%, with differences under 50% off and 85% right in sign). RPBE met it. Trends between faces are barely tested. No measured case had a halogen, a precursor or a large ligand, or was on Mo or a silicide.", "In all 26 whole reactions that were checked against tabulated enthalpies (of metal halides, carbonyls and RuO₄), all four methods put the way from the gaseous precursor to the film too far uphill, by a mean 1.6 to 1.9 eV a molecule (47% to 57% of the mean size). Their spread doesn't show this error, and how it's shared among the steps is unknown.", "A random 162 steps were searched again on PET-MAD alone, about three times as hard and from another seed. In rev-vdW-DF2 its top was over 0.1 eV lower (about 14% of a typical barrier) in 24, and that much higher in 11. Only 10 of the lower ones were converged saddles that lead to the products, and those were at most 0.5 eV lower.", "As a test of the program alone, VASP made r²SCAN+rVV10 single points on the same structures for 1099 steps of smaller fragments without spin. Its barriers differed from our DFT code's by a mean 0.004 eV (0.6% of their mean size), and by at most 0.03."], "outcome": "The top is a saddle that was converged on DFT's forces, with a negative curvature along its mode. DFT relaxations from its two sides gave the structures before and after it. Those could stop at 0.05 eV/Å, so either may be a shelf and no true minimum.", "top_above_the_reactants_eV": {"rev-vdW-DF2": 1.33, "r²SCAN+rVV10": 1.61, "optB88-vdW": 1.32, "RPBE": 1.24, "range": "0.37 eV, 27% of their mean size (0.29 eV without RPBE)"}, "top_above_the_free_molecule_eV": {"rev-vdW-DF2": -1.17, "r²SCAN+rVV10": -1.2, "optB88-vdW": -1.26, "RPBE": -0.47, "range": "0.79 eV, 77% of their mean size (0.09 eV without RPBE)", "signs": "agree"}, "reaction_energy_eV": {"rev-vdW-DF2": 0.75, "r²SCAN+rVV10": 1.17, "optB88-vdW": 0.72, "RPBE": 0.77, "range": "0.45 eV, 53% of their mean size (0.45 eV without RPBE)", "signs": "agree"}, "rates": {"about": "By transition-state theory, at kT/h over the highest in free energy of the top and the two sides, with no tunnelling, diffusion or count of equivalent paths. Where two fragments meet, a constant is per site, and is to be multiplied by both coverages. The adsorbate's atoms vibrate harmonically on a rigid slab, with imaginary modes and those under 50 cm⁻¹ raised to that, which understates the entropy of what is loosely bound.", "°C": [200, 300, 400], "forward": {"rev-vdW-DF2_zero_point_change_to_the_top_eV": -0.04, "rev-vdW-DF2_prefactor_over_the_top_at_300_°C_per_s": "8.4e+12", "log10_rate_constant_per_s": {"rev-vdW-DF2": [-0.8, 1.6, 3.3], "r²SCAN+rVV10": [-3.9, -0.9, 1.2], "optB88-vdW": [-0.8, 1.7, 3.4], "RPBE": [0.1, 2.4, 4.0], "range": [4.0, 3.3, 2.8], "range_without_RPBE": [3.1, 2.6, 2.2]}}, "backward": {"rev-vdW-DF2_zero_point_change_to_the_top_eV": 0.01, "rev-vdW-DF2_prefactor_over_the_top_at_300_°C_per_s": "2.4e+12", "log10_rate_constant_per_s": {"rev-vdW-DF2": [6.1, 7.2, 8.0], "r²SCAN+rVV10": [7.5, 8.4, 9.0], "optB88-vdW": [5.9, 7.0, 7.8], "RPBE": [7.3, 8.2, 8.8], "range": [1.6, 1.4, 1.2], "range_without_RPBE": [1.6, 1.4, 1.2]}}, "from_the_gas": {"about": "Of an ideal gas that is trapped at every collision, and then either leaves or takes this step, on 15 sites a nm².", "collisions_per_site_and_s_at_10_Pa": [8300.0, 7600.0, 7000.0], "log10_chance_per_collision": {"rev-vdW-DF2": [0.0, 0.0, 0.0], "r²SCAN+rVV10": [0.0, 0.0, 0.0], "optB88-vdW": [0.0, 0.0, 0.0], "RPBE": [-0.8, -1.5, -2.0], "range": [0.8, 1.5, 2.0], "range_without_RPBE": [0.0, 0.0, 0.0]}}}, "in_rev-vdW-DF2": {"apart": {"Al(C2H5)F2*": "Al to 4 Al and 1 Ru; F to 1 Al (×2)", "AlF2*": "Al to 4 Al; F to 1 Al (×2)", "C2H5*": "C to 1 Al"}, "along_the_path": {"before": {"eV_against_the_top_on_the_structures_mesh": -0.63, "parting_Al1–C2_Å": 1.97, "bonded": "Al to 3 Al; F to 1 Al (×2)"}, "top": {"eV_against_the_top_on_the_structures_mesh": 0.0, "parting_Al1–C2_Å": 2.1, "bonded": "Al to 3 Al; C to 1 Al; F to 1 Al"}, "after": {"eV_against_the_top_on_the_structures_mesh": -0.18, "parting_Al1–C2_Å": 3.38, "bonded": "Al to 2 Al; C to 1 Al; F to 1 Al"}}, "at_the_top": {"bonds_to_the_slab_Å": {"Al1–Al(s)": [2.53, 3.05, 3.14], "C2–Al(s)": [2.43], "F9–Al(s)": [1.88]}, "own_bonds_Å": {"Al1–C2": 2.1, "C2–C5": 1.54, "Al1–F9": 1.88, "Al1–F10": 1.69}, "bader_charge_e": -1.31, "bader_charges_e": {"Al1": 1.37, "C2": -0.78, "C5": 0.02, "F9": -0.97, "F10": -0.88}, "work_function_eV": {"clean": 3.36, "with_it": 4.34}, "largest_move_of_a_slab_atom_Å": 0.2, "wavenumbers_cm-1": "9i 52 83 110 115 133 154 171 194 246 286 365 387 432 470 756 860 936 965 1158 1189 1358 1376 1430 1449 2822 2863 2906 2965 3017", "structure_Å": "Al1 0.00 0.00 2.32; C2 1.50 1.45 2.58; H3 0.81 2.04 3.22; H4 1.95 2.30 2.01; C5 2.60 0.80 3.43; H6 3.29 0.21 2.80; H7 3.21 1.55 3.97; H8 2.18 0.12 4.18; F9 -1.72 0.67 1.95; F10 -0.23 -0.47 3.92; Al(s) 1.76 1.26 0.17; Al(s) -2.23 0.48 0.16; Al(s) 0.22 -1.26 0.13"}}, "notes": ["No barrier was sought between the gas and its adsorbed state."], "run_times": ["a search for a fragment's poses with the learned potential PET-MAD (94 atoms): 529 s on 16 vCPUs (AMD EPYC).", "a search for a step's saddles with the learned potential PET-MAD (94 atoms): 1,521 s on 16 vCPUs (AMD EPYC).", "rev-vdW-DF2 search for a saddle and its ends in our DFT code, with the learned potential PET-MAD choosing the steps, 2 runs (94 atoms): 607 to 1,672 s each on 16 vCPUs (Intel Xeon).", "rev-vdW-DF2 relaxation of a slab in our DFT code (84 atoms): 28 s on 16 vCPUs (AMD EPYC).", "rev-vdW-DF2 single point on a slab in our DFT code, with a search for lower electronic states, 3 runs (84 to 94 atoms): 16 to 304 s each on 16 vCPUs (AMD EPYC, Intel Xeon).", "r²SCAN+rVV10 single point on a slab in our DFT code, with a search for lower electronic states, 2 runs (84 to 94 atoms): 105 to 147 s each on 16 vCPUs (AMD EPYC).", "optB88-vdW single point on a slab in our DFT code, with a search for lower electronic states, 2 runs (84 to 94 atoms): 30 to 73 s each on 16 vCPUs (AMD EPYC, Intel Xeon).", "RPBE single point on a slab in our DFT code, with a search for lower electronic states, 2 runs (84 to 94 atoms): 25 to 85 s each on 16 vCPUs (AMD EPYC, Intel Xeon).", "searches for saddles and their ends with a learned potential, and not DFT (94 atoms): 19 s on one shared H100.", "rev-vdW-DF2 force constants of an adsorbate by finite differences in our DFT code, 2 runs (94 atoms): 414 to 515 s each on 16 vCPUs (AMD EPYC)."]}